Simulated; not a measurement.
{"material": "MoIr on AlN(000-1)", "family": "contacts to nitride semiconductors", "design": {"semiconductor": "AlN", "face": "(000-1)", "contact": "MoIr"}, "name": "MoIr on AlN(000-1)", "semiconductor": "AlN", "semiconductor_face": "(000-1)", "contact": "MoIr", "contact_structure": "relaxed from COD 1523679", "contact_space_group": "Pmma", "spin": "none, so any magnetic order is left out", "terminating_element": null, "segregated_element": null, "method": "Periodic cells of alternating semiconductor and contact, each with two interfaces and its own orientation of the contact, which takes the strain. The learned potential PET-MAD chose each cell's endings and arrangement. Our DFT code then relaxed all but the semiconductor's middle in r²SCAN (PAW, 480 eV). A barrier joins r²SCAN's Fermi level to the bulk's HSE06 band edges through the electrostatic potential in that middle, with spin–orbit coupling in the valence edge. It is the named face's, and the interface energy is the mean of that face's and the opposite one's. The interface energy is against the bulk semiconductor and the strained contact, whose strain energy is the learned potential's, at the chemical potentials given, which are in the middle of any range that is left free, and against the pure element for any added atoms. That with no reservoir has each cell at the potentials that favour it least, of those that the two crystals allow. A relaxation has settled once its forces are under 0.12 eV/Å and the next step promises under 0.03 eV, or once they are under 0.35 eV/Å and two steps have gained under 0.03 eV.", "check_against_measurements": {"summary": "This method failed its comparison with measurements on such contacts. Against published electron barriers of 13 contacts on GaN and AlN, it was 1.16 eV off (root mean square), though studies of n-type and p-type layers differ by more than that among themselves. Within one study, the difference between two contacts was 1.00 eV off, which is worse than the 0.42 eV of predicting none. AlGaN₂, BN, most compounds and interface energies are unchecked. That comparison came before the search was made to favour stoichiometric faces, and a rerun of most of its cases was still worse than predicting none. The calculated gaps of GaN and AlN are 3.15 and 5.61 eV, against a measured 3.43 (Liu et al., MRS Proceedings) and 6.02 (Physical Review B 82, 075208, 2010). So these values are this method's, and aren't known to be a real contact's.", "properties": {}}, "notes": ["on this polar face the barrier is rough, as the potential's slope in the semiconductor's middle is followed in a straight line to the face", "every interface is clean and at 0 K; the search lets the outer 3 to 4 Å of each crystal mix, which for a reactive metal can take up most or all of the contact, as that may be only 11 Å thick", "the search is short and can miss the lowest arrangement, and the barriers have no image lowering or band bending", "the k-mesh is shifted to leave out the zone's centre, so states at a band's very edge aren't sampled; a negative barrier means that the Fermi level lies in the band, and its size is rough", "VASP supplied the band edges' small steps from the k-mesh to the true extrema, and the spin–orbit shift", "in choosing the cells, any more or less N than a stoichiometric face has was priced at whichever end of the semiconductor's range of chemical potentials favours it least", "the search could add or remove outer atoms, so the element that meets the contact needn't be the one that usually ends this face"], "electron_barrier_eV": 2.47, "hole_barrier_eV": 3.14, "hse06_band_gap_eV": 5.61, "interface_energy_J_per_m2": 2.7, "interface_energy_with_no_reservoir_J_per_m2": 2.77, "values_are": "means over the cells", "cells_without_a_result": 0, "barrier_standard_error_eV": 0.26, "barrier_standard_error_is": "from these cells' scatter", "chemical_potentials_against_the_elements_eV": {"Al": -1.63, "N": -1.63, "Mo": -0.34, "Ir": -0.34}, "cells": [{"contact_face": "(001)", "contact_strains_percent": [5.1, -2.5], "area_angstrom2": 25.1, "formula": "Al27Ir13Mo11N27", "electron_barrier_eV": 2.97, "hole_barrier_eV": 2.64, "interface_energy_J_per_m2": 2.59, "rough_electron_barrier_at_the_opposite_face_eV": 2.97, "k_mesh": [6, 6, 1], "largest_force_eV_per_angstrom": 0.039, "relaxation_settled": true, "thickest_mixed_layer_angstrom": 0.0, "contact_atoms": 24, "contact_atoms_over_3.6_angstrom_from_the_semiconductors": 16, "structure_from_the_learned_potential": {"lattice_angstrom": [[4.659, 2.69, 0.0], [-4.659, 2.69, 0.0], [-0.405, -0.668, 37.12]], "species": ["Mo", "Mo", "Ir", "Ir", "Ir", "Ir", "Ir", "Mo", "Al", "Al", "Al", "N", "N", "N", "Al", "Al", "Al", "N", "N", "N", "Al", "Al", "Al", "N", "N", "N", "Al", "Al", "Al", "N", "N", "N", "Al", "Al", "Al", "N", "N", "N", "Al", "Al", "Al", "N", "N", "N", "Al", "Al", "Al", "N", "N", "N", "Al", "Al", "Al", "N", "N", "N", "Al", "Al", "Al", "N", "N", "N", "Mo", "Mo", "Ir", "Ir", "Ir", "Ir", "Mo", "Mo", "Mo", "Mo", "Ir", "Ir", "Ir", "Ir", "Mo", "Mo"], "cartesian_positions_angstrom": [[-3.247, 2.768, -15.415], [-0.921, 1.419, -15.412], [-0.912, 4.104, -14.705], [1.4, 2.767, -14.683], [-2.112, 2.086, -12.991], [0.238, 0.774, -12.99], [2.57, 2.092, -12.416], [0.215, 3.454, -12.404], [-0.049, 0.067, -10.354], [-1.637, 2.699, -10.353], [1.638, 2.64, -10.154], [0.009, 3.581, -9.811], [-3.141, 3.545, -9.608], [-1.535, 0.946, -9.609], [-0.005, 3.589, -7.789], [-3.113, 3.567, -7.725], [-1.54, 0.912, -7.725], [1.543, 2.695, -7.2], [-0.005, 5.358, -7.168], [-1.538, 2.704, -7.168], [-1.546, 2.695, -5.261], [-0.001, -0.008, -5.261], [1.549, 2.692, -5.275], [1.552, 0.898, -4.692], [-1.555, 0.896, -4.692], [0.003, 3.584, -4.677], [1.553, 0.897, -2.781], [-1.553, 0.897, -2.781], [0.0, 3.586, -2.781], [-1.553, 2.69, -2.193], [0.0, 0.0, -2.193], [1.553, 2.69, -2.193], [-1.553, 2.69, -0.294], [0.0, 0.0, -0.294], [1.553, 2.69, -0.294], [1.553, 0.897, 0.294], [-1.553, 0.897, 0.294], [0.0, 3.586, 0.294], [1.553, 0.897, 2.193], [-1.553, 0.897, 2.193], [0.0, 3.586, 2.193], [-1.553, 2.69, 2.781], [0.0, 0.0, 2.781], [1.553, 2.69, 2.781], [-1.551, 2.69, 4.671], [0.0, 0.001, 4.688], [1.554, 2.69, 4.671], [1.562, 0.9, 5.276], [-1.562, 0.902, 5.279], [0.002, 3.578, 5.277], [-3.088, 3.591, 7.167], [-1.574, 0.909, 7.173], [0.005, 3.57, 7.168], [-0.007, 0.004, 7.691], [1.552, 2.677, 7.815], [-1.542, 2.698, 7.816], [-0.016, 0.009, 9.527], [-1.526, 2.738, 9.737], [1.524, 2.643, 9.736], [3.116, 3.578, 10.216], [-3.162, 3.495, 10.269], [0.051, 3.68, 10.268], [-3.723, 2.151, 12.055], [-1.323, 0.767, 12.228], [-1.326, 3.454, 12.87], [1.005, 2.109, 12.87], [-2.502, 1.44, 14.462], [4.521, 2.763, 14.504], [2.184, 1.428, 15.19], [-0.148, 2.768, 15.184], [-3.657, 2.099, 16.902], [-1.327, 0.762, 16.885], [1.002, 2.104, 17.62], [-1.329, 3.446, 17.622], [-2.492, 1.427, 19.294], [-0.162, 0.082, 19.289], [-0.161, 2.768, 20.028], [2.169, 1.427, 20.001]]}, "structure_relaxed_in_r2scan": {"lattice_angstrom": [[4.659, 2.69, 0.0], [-4.659, 2.69, 0.0], [-0.381, -0.693, 37.079]], "species": ["Mo", "Mo", "Ir", "Ir", "Ir", "Ir", "Ir", "Mo", "Al", "Al", "Al", "N", "N", "N", "Al", "Al", "Al", "N", "N", "N", "Al", "Al", "Al", "N", "N", "N", "Al", "Al", "Al", "N", "N", "N", "Al", "Al", "Al", "N", "N", "N", "Al", "Al", "Al", "N", "N", "N", "Al", "Al", "Al", "N", "N", "N", "Al", "Al", "Al", "N", "N", "N", "Al", "Al", "Al", "N", "N", "N", "Mo", "Mo", "Ir", "Ir", "Ir", "Ir", "Mo", "Mo", "Mo", "Mo", "Ir", "Ir", "Ir", "Ir", "Mo", "Mo"], "cartesian_positions_angstrom": [[-3.271, 2.745, -15.416], [-0.904, 1.473, -15.415], [-0.931, 4.132, -14.709], [1.407, 2.778, -14.693], [-2.095, 2.106, -12.974], [0.238, 0.767, -12.965], [2.561, 2.115, -12.433], [0.219, 3.459, -12.456], [-0.052, 0.074, -10.348], [-1.644, 2.699, -10.35], [1.654, 2.63, -10.179], [0.014, 3.578, -9.822], [-3.144, 3.543, -9.594], [-1.535, 0.951, -9.596], [-0.002, 3.587, -7.816], [-3.113, 3.565, -7.731], [-1.539, 0.913, -7.732], [1.544, 2.695, -7.19], [-0.005, 5.355, -7.161], [-1.534, 2.706, -7.161], [-1.544, 2.696, -5.266], [-0.001, -0.011, -5.266], [1.547, 2.693, -5.279], [1.552, 0.898, -4.687], [-1.554, 0.896, -4.687], [0.004, 3.584, -4.67], [1.553, 0.897, -2.781], [-1.553, 0.897, -2.781], [0.0, 3.586, -2.781], [-1.553, 2.69, -2.193], [0.0, 0.0, -2.193], [1.553, 2.69, -2.193], [-1.553, 2.69, -0.294], [0.0, 0.0, -0.294], [1.553, 2.69, -0.294], [1.553, 0.897, 0.294], [-1.553, 0.897, 0.294], [0.0, 3.586, 0.294], [1.553, 0.897, 2.193], [-1.553, 0.897, 2.193], [0.0, 3.586, 2.193], [-1.553, 2.69, 2.781], [0.0, 0.0, 2.781], [1.553, 2.69, 2.781], [-1.554, 2.692, 4.676], [-0.003, 0.002, 4.693], [1.55, 2.69, 4.676], [1.558, 0.9, 5.27], [-1.565, 0.904, 5.268], [-0.001, 3.58, 5.271], [-3.093, 3.593, 7.171], [-1.576, 0.91, 7.169], [0.0, 3.573, 7.172], [-0.012, 0.008, 7.681], [1.551, 2.683, 7.793], [-1.548, 2.696, 7.795], [-0.015, 0.01, 9.534], [-1.536, 2.744, 9.73], [1.516, 2.649, 9.727], [3.113, 3.581, 10.214], [-3.167, 3.51, 10.237], [0.038, 3.678, 10.229], [-3.698, 2.121, 12.072], [-1.295, 0.767, 12.215], [-1.296, 3.446, 12.884], [1.023, 2.074, 12.879], [-2.477, 1.416, 14.476], [4.534, 2.755, 14.501], [2.196, 1.427, 15.214], [-0.138, 2.756, 15.194], [-3.642, 2.084, 16.885], [-1.306, 0.742, 16.891], [1.02, 2.086, 17.6], [-1.305, 3.435, 17.601], [-2.474, 1.414, 19.29], [-0.14, 0.075, 19.282], [-0.14, 2.762, 20.006], [2.185, 1.415, 19.971]]}}, {"contact_face": "(100)", "contact_strains_percent": [-2.5, -3.3], "area_angstrom2": 25.1, "formula": "Al27Ir12Mo12N27", "electron_barrier_eV": 2.08, "hole_barrier_eV": 3.52, "interface_energy_J_per_m2": 2.64, "rough_electron_barrier_at_the_opposite_face_eV": 3.29, "k_mesh": [6, 6, 1], "largest_force_eV_per_angstrom": 0.055, "relaxation_settled": true, "thickest_mixed_layer_angstrom": 0.0, "contact_atoms": 24, "contact_atoms_over_3.6_angstrom_from_the_semiconductors": 16, "structure_from_the_learned_potential": {"lattice_angstrom": [[4.659, 2.69, 0.0], [-4.659, 2.69, 0.0], [-0.212, -1.01, 36.303]], "species": ["Ir", "Ir", "Mo", "Mo", "Mo", "Ir", "Mo", "Ir", "Al", "Al", "Al", "N", "N", "N", "Al", "Al", "Al", "N", "N", "N", "Al", "Al", "Al", "N", "N", "N", "Al", "Al", "Al", "N", "N", "N", "Al", "Al", "Al", "N", "N", "N", "Al", "Al", "Al", "N", "N", "N", "Al", "Al", "Al", "N", "N", "N", "Al", "Al", "Al", "N", "N", "N", "Al", "Al", "Al", "N", "N", "N", "Mo", "Ir", "Ir", "Mo", "Mo", "Ir", "Mo", "Ir", "Mo", "Mo", "Ir", "Ir", "Mo", "Mo", "Ir", "Ir"], "cartesian_positions_angstrom": [[-0.547, 1.477, -15.009], [1.767, 2.828, -14.976], [-0.545, 4.183, -14.982], [-2.886, 2.81, -14.978], [3.272, 2.905, -12.806], [-1.342, 2.886, -12.795], [1.008, 1.457, -12.792], [0.946, 4.23, -12.685], [-1.547, 2.699, -10.293], [1.532, 2.746, -10.298], [0.046, 5.327, -10.286], [3.128, 3.567, -9.71], [1.546, 0.926, -9.695], [-0.004, 3.578, -9.609], [3.111, 3.578, -7.768], [1.548, 0.906, -7.761], [-0.001, 3.584, -7.723], [-1.563, 2.682, -7.186], [0.002, 0.005, -7.175], [1.561, 2.69, -7.173], [-1.557, 2.686, -5.271], [0.001, 0.003, -5.266], [1.558, 2.689, -5.265], [1.553, 0.896, -4.682], [-1.552, 0.896, -4.68], [-0.002, 3.584, -4.69], [1.553, 0.897, -2.781], [-1.553, 0.897, -2.781], [0.0, 3.586, -2.781], [-1.553, 2.69, -2.193], [0.0, 0.0, -2.193], [1.553, 2.69, -2.193], [-1.553, 2.69, -0.294], [0.0, 0.0, -0.294], [1.553, 2.69, -0.294], [1.553, 0.897, 0.294], [-1.553, 0.897, 0.294], [0.0, 3.586, 0.294], [1.553, 0.897, 2.193], [-1.553, 0.897, 2.193], [0.0, 3.586, 2.193], [-1.553, 2.69, 2.781], [0.0, 0.0, 2.781], [1.553, 2.69, 2.781], [-1.551, 2.69, 4.674], [0.0, 0.0, 4.669], [1.554, 2.689, 4.67], [1.551, 0.895, 5.283], [-1.554, 0.894, 5.283], [0.004, 3.589, 5.283], [1.546, 0.895, 7.165], [3.103, 3.581, 7.164], [0.01, 3.594, 7.165], [-1.544, 2.694, 7.762], [1.552, 2.68, 7.796], [-0.008, 0.005, 7.804], [-1.508, 2.708, 9.614], [1.549, 2.635, 9.676], [4.607, 2.715, 9.695], [-1.607, 0.939, 10.269], [-3.08, 3.52, 10.258], [0.028, 3.6, 10.285], [1.516, 4.44, 11.887], [1.582, 1.664, 12.381], [-0.849, 0.503, 12.39], [-0.673, 3.21, 12.417], [-3.918, 3.154, 14.55], [0.807, 3.203, 14.479], [3.119, 1.852, 14.543], [-1.592, 1.883, 14.534], [1.567, 4.507, 16.821], [-0.754, 3.152, 16.783], [1.566, 1.813, 16.791], [3.896, 3.159, 16.803], [-1.563, 4.54, 19.034], [-3.891, 3.195, 19.03], [0.763, 3.203, 19.051], [-1.568, 1.867, 19.052]]}, "structure_relaxed_in_r2scan": {"lattice_angstrom": [[4.659, 2.69, 0.0], [-4.659, 2.69, 0.0], [-0.168, -0.993, 36.402]], "species": ["Ir", "Ir", "Mo", "Mo", "Mo", "Ir", "Mo", "Ir", "Al", "Al", "Al", "N", "N", "N", "Al", "Al", "Al", "N", "N", "N", "Al", "Al", "Al", "N", "N", "N", "Al", "Al", "Al", "N", "N", "N", "Al", "Al", "Al", "N", "N", "N", "Al", "Al", "Al", "N", "N", "N", "Al", "Al", "Al", "N", "N", "N", "Al", "Al", "Al", "N", "N", "N", "Al", "Al", "Al", "N", "N", "N", "Mo", "Ir", "Ir", "Mo", "Mo", "Ir", "Mo", "Ir", "Mo", "Mo", "Ir", "Ir", "Mo", "Mo", "Ir", "Ir"], "cartesian_positions_angstrom": [[-0.545, 1.432, -15.097], [1.776, 2.778, -15.09], [-0.54, 4.116, -15.007], [-2.852, 2.762, -15.014], [3.29, 2.84, -12.941], [-1.346, 2.83, -12.819], [0.991, 1.446, -12.915], [0.943, 4.213, -12.688], [-1.55, 2.71, -10.312], [1.536, 2.737, -10.286], [0.041, 5.337, -10.294], [3.125, 3.579, -9.704], [1.548, 0.922, -9.684], [-0.006, 3.58, -9.613], [3.111, 3.584, -7.785], [1.549, 0.907, -7.775], [-0.001, 3.587, -7.74], [-1.562, 2.686, -7.175], [0.001, 0.008, -7.168], [1.561, 2.694, -7.167], [-1.557, 2.688, -5.276], [-0.0, 0.005, -5.273], [1.557, 2.691, -5.272], [1.553, 0.898, -4.675], [-1.552, 0.899, -4.674], [-0.001, 3.587, -4.682], [1.553, 0.897, -2.781], [-1.553, 0.897, -2.781], [0.0, 3.586, -2.781], [-1.553, 2.69, -2.193], [0.0, 0.0, -2.193], [1.553, 2.69, -2.193], [-1.553, 2.69, -0.294], [0.0, 0.0, -0.294], [1.553, 2.69, -0.294], [1.553, 0.897, 0.294], [-1.553, 0.897, 0.294], [0.0, 3.586, 0.294], [1.553, 0.897, 2.193], [-1.553, 0.897, 2.193], [0.0, 3.586, 2.193], [-1.553, 2.69, 2.781], [0.0, 0.0, 2.781], [1.553, 2.69, 2.781], [-1.554, 2.69, 4.68], [-0.003, 0.0, 4.675], [1.552, 2.689, 4.676], [1.549, 0.896, 5.273], [-1.556, 0.895, 5.277], [0.001, 3.589, 5.274], [1.544, 0.894, 7.168], [3.1, 3.582, 7.175], [0.005, 3.592, 7.169], [-1.549, 2.696, 7.747], [1.547, 2.679, 7.772], [-0.008, 0.004, 7.779], [-1.511, 2.712, 9.626], [1.545, 2.63, 9.676], [4.607, 2.712, 9.689], [-1.607, 0.934, 10.222], [-3.09, 3.523, 10.252], [0.026, 3.602, 10.261], [1.552, 4.442, 11.888], [1.581, 1.673, 12.391], [-0.838, 0.494, 12.411], [-0.66, 3.202, 12.445], [-3.882, 3.154, 14.547], [0.81, 3.213, 14.493], [3.127, 1.841, 14.562], [-1.557, 1.882, 14.556], [1.6, 4.496, 16.875], [-0.73, 3.152, 16.79], [1.589, 1.804, 16.779], [3.926, 3.153, 16.787], [-1.534, 4.543, 19.031], [-3.863, 3.2, 19.011], [0.789, 3.208, 19.093], [-1.535, 1.868, 19.099]]}}, {"contact_face": "(101)", "contact_strains_percent": [-2.5, -5.1], "area_angstrom2": 33.4, "formula": "Al36Ir16Mo16N36", "electron_barrier_eV": 2.36, "hole_barrier_eV": 3.25, "interface_energy_J_per_m2": 2.86, "rough_electron_barrier_at_the_opposite_face_eV": 3.03, "k_mesh": [6, 4, 1], "largest_force_eV_per_angstrom": 0.072, "relaxation_settled": true, "thickest_mixed_layer_angstrom": 0.0, "contact_atoms": 32, "contact_atoms_over_3.6_angstrom_from_the_semiconductors": 23, "structure_from_the_learned_potential": {"lattice_angstrom": [[4.659, 2.69, 0.0], [-3.106, 5.38, 0.0], [-1.635, 0.543, 36.575]], "species": ["Ir", "Ir", "Mo", "Mo", "Mo", "Mo", "Ir", "Ir", "Ir", "Ir", "Al", "Al", "Al", "Al", "N", "N", "N", "N", "Al", "Al", "Al", "Al", "N", "N", "N", "N", "Al", "Al", "Al", "Al", "N", "N", "N", "N", "Al", "Al", "Al", "Al", "N", "N", "N", "N", "Al", "Al", "Al", "Al", "N", "N", "N", "N", "Al", "Al", "Al", "Al", "N", "N", "N", "N", "Al", "Al", "Al", "Al", "N", "N", "N", "N", "Al", "Al", "Al", "Al", "N", "N", "N", "N", "Al", "Al", "Al", "Al", "N", "N", "N", "N", "Mo", "Mo", "Mo", "Mo", "Ir", "Ir", "Ir", "Ir", "Mo", "Mo", "Mo", "Mo", "Ir", "Ir", "Ir", "Ir", "Mo", "Mo", "Mo", "Mo", "Ir", "Ir"], "cartesian_positions_angstrom": [[-0.114, 3.145, -15.594], [2.216, 4.486, -15.585], [2.005, 2.137, -14.295], [-0.315, 0.835, -14.276], [-2.104, 3.957, -13.896], [0.193, 5.246, -13.9], [-0.002, 2.905, -12.639], [2.293, 4.315, -12.616], [0.62, 7.25, -12.304], [-1.695, 5.939, -12.143], [1.567, 2.772, -10.407], [-1.539, 2.67, -10.368], [0.059, 5.359, -10.328], [4.626, 2.679, -10.073], [1.569, 0.927, -9.729], [-0.007, 3.594, -9.692], [1.578, 6.239, -9.637], [3.091, 3.606, -9.614], [-0.006, 3.582, -7.772], [1.568, 0.909, -7.757], [1.562, 6.254, -7.727], [3.088, 3.599, -7.722], [-3.098, 5.381, -7.208], [-0.004, 5.376, -7.184], [1.543, 2.687, -7.175], [-1.545, 2.694, -7.156], [3.111, 5.382, -5.256], [-0.002, 5.377, -5.266], [0.004, 0.0, -5.274], [1.549, 2.688, -5.263], [1.55, 6.277, -4.691], [1.552, 0.895, -4.688], [3.108, 3.583, -4.691], [0.002, 3.588, -4.679], [1.553, 6.276, -2.781], [1.553, 0.897, -2.781], [3.106, 3.586, -2.781], [0.0, 3.586, -2.781], [3.106, 5.38, -2.193], [0.0, 5.38, -2.193], [0.0, 0.0, -2.193], [1.553, 2.69, -2.193], [3.106, 5.38, -0.294], [0.0, 5.38, -0.294], [0.0, 0.0, -0.294], [1.553, 2.69, -0.294], [1.553, 6.276, 0.294], [1.553, 0.897, 0.294], [3.106, 3.586, 0.294], [0.0, 3.586, 0.294], [1.553, 6.276, 2.193], [1.553, 0.897, 2.193], [3.106, 3.586, 2.193], [0.0, 3.586, 2.193], [3.106, 5.38, 2.781], [0.0, 5.38, 2.781], [0.0, 0.0, 2.781], [1.553, 2.69, 2.781], [3.106, 5.378, 4.674], [0.002, 5.38, 4.677], [-0.0, 0.001, 4.673], [1.555, 2.689, 4.668], [1.556, 6.279, 5.283], [1.551, 0.899, 5.28], [3.102, 3.584, 5.286], [0.003, 3.582, 5.277], [0.006, 3.575, 7.159], [1.544, 0.902, 7.164], [1.561, 6.286, 7.171], [3.102, 3.584, 7.174], [-0.004, 5.372, 7.745], [-1.544, 2.688, 7.78], [-0.004, 0.012, 7.791], [1.551, 2.686, 7.82], [0.009, 5.4, 9.592], [-1.537, 2.688, 9.66], [0.017, 0.039, 9.686], [1.581, 2.668, 9.714], [1.556, 6.284, 10.144], [3.11, 3.606, 10.296], [-0.013, 3.599, 10.327], [-1.532, 6.239, 10.339], [-0.824, 4.805, 12.094], [1.492, 6.14, 12.154], [0.5, 2.558, 12.344], [2.818, 3.832, 12.352], [0.258, 0.209, 13.659], [2.6, 1.542, 13.692], [-1.489, 3.248, 14.194], [0.819, 4.583, 14.202], [2.962, 3.598, 15.472], [0.642, 2.239, 15.462], [1.142, 6.762, 15.87], [-1.194, 5.416, 15.877], [-1.389, 3.067, 17.092], [0.939, 4.413, 17.089], [-0.077, 0.79, 17.624], [2.253, 2.135, 17.626], [1.286, 6.502, 18.827], [-1.045, 5.16, 18.829], [2.564, 4.288, 19.278], [0.232, 2.945, 19.277], [0.033, 0.596, 20.501], [2.365, 1.938, 20.513]]}, "structure_relaxed_in_r2scan": {"lattice_angstrom": [[4.659, 2.69, 0.0], [-3.106, 5.38, 0.0], [-1.643, 0.541, 36.541]], "species": ["Ir", "Ir", "Mo", "Mo", "Mo", "Mo", "Ir", "Ir", "Ir", "Ir", "Al", "Al", "Al", "Al", "N", "N", "N", "N", "Al", "Al", "Al", "Al", "N", "N", "N", "N", "Al", "Al", "Al", "Al", "N", "N", "N", "N", "Al", "Al", "Al", "Al", "N", "N", "N", "N", "Al", "Al", "Al", "Al", "N", "N", "N", "N", "Al", "Al", "Al", "Al", "N", "N", "N", "N", "Al", "Al", "Al", "Al", "N", "N", "N", "N", "Al", "Al", "Al", "Al", "N", "N", "N", "N", "Al", "Al", "Al", "Al", "N", "N", "N", "N", "Mo", "Mo", "Mo", "Mo", "Ir", "Ir", "Ir", "Ir", "Mo", "Mo", "Mo", "Mo", "Ir", "Ir", "Ir", "Ir", "Mo", "Mo", "Mo", "Mo", "Ir", "Ir"], "cartesian_positions_angstrom": [[-0.145, 3.197, -15.621], [2.185, 4.54, -15.654], [1.981, 2.19, -14.381], [-0.354, 0.871, -14.375], [-2.149, 3.988, -13.906], [0.193, 5.307, -13.91], [-0.012, 2.966, -12.755], [2.272, 4.373, -12.691], [0.566, 7.344, -12.369], [-1.726, 5.979, -12.234], [1.583, 2.794, -10.416], [-1.548, 2.643, -10.374], [0.051, 5.387, -10.354], [4.624, 2.669, -10.111], [1.56, 0.937, -9.741], [-0.011, 3.607, -9.713], [1.584, 6.238, -9.638], [3.105, 3.598, -9.584], [-0.007, 3.583, -7.803], [1.564, 0.91, -7.788], [1.564, 6.252, -7.75], [3.095, 3.592, -7.725], [-3.091, 5.376, -7.187], [-0.006, 5.377, -7.183], [1.539, 2.687, -7.17], [-1.541, 2.693, -7.149], [3.111, 5.382, -5.263], [-0.003, 5.377, -5.279], [0.007, -0.003, -5.279], [1.547, 2.686, -5.272], [1.55, 6.274, -4.682], [1.553, 0.894, -4.678], [3.107, 3.581, -4.684], [0.002, 3.588, -4.673], [1.553, 6.276, -2.781], [1.553, 0.897, -2.781], [3.106, 3.586, -2.781], [0.0, 3.586, -2.781], [3.106, 5.38, -2.193], [0.0, 5.38, -2.193], [0.0, 0.0, -2.193], [1.553, 2.69, -2.193], [3.106, 5.38, -0.294], [0.0, 5.38, -0.294], [0.0, 0.0, -0.294], [1.553, 2.69, -0.294], [1.553, 6.276, 0.294], [1.553, 0.897, 0.294], [3.106, 3.586, 0.294], [0.0, 3.586, 0.294], [1.553, 6.276, 2.193], [1.553, 0.897, 2.193], [3.106, 3.586, 2.193], [0.0, 3.586, 2.193], [3.106, 5.38, 2.781], [0.0, 5.38, 2.781], [0.0, 0.0, 2.781], [1.553, 2.69, 2.781], [3.106, 5.377, 4.678], [0.003, 5.378, 4.684], [0.001, -0.0, 4.68], [1.556, 2.686, 4.673], [1.558, 6.277, 5.275], [1.553, 0.897, 5.274], [3.103, 3.583, 5.274], [0.005, 3.579, 5.265], [0.01, 3.568, 7.157], [1.547, 0.896, 7.173], [1.566, 6.283, 7.176], [3.104, 3.585, 7.173], [0.003, 5.363, 7.72], [-1.538, 2.688, 7.764], [-0.007, 0.01, 7.769], [1.558, 2.685, 7.791], [0.017, 5.384, 9.584], [-1.536, 2.692, 9.671], [0.006, 0.043, 9.686], [1.584, 2.669, 9.706], [1.551, 6.291, 10.125], [3.103, 3.611, 10.287], [0.002, 3.589, 10.311], [-1.525, 6.236, 10.26], [-0.868, 4.842, 12.08], [1.482, 6.149, 12.154], [0.438, 2.579, 12.361], [2.814, 3.854, 12.376], [0.231, 0.215, 13.681], [2.575, 1.559, 13.692], [-1.532, 3.301, 14.162], [0.786, 4.636, 14.161], [2.92, 3.64, 15.436], [0.608, 2.275, 15.402], [1.101, 6.794, 15.88], [-1.216, 5.444, 15.881], [-1.417, 3.098, 17.061], [0.908, 4.44, 17.065], [-0.113, 0.838, 17.56], [2.214, 2.179, 17.568], [1.254, 6.539, 18.742], [-1.079, 5.19, 18.751], [2.537, 4.309, 19.268], [0.213, 2.972, 19.263], [0.01, 0.623, 20.461], [2.345, 1.958, 20.472]]}}], "notes_on_the_results": {"notes": ["the search could add or remove atoms at the chemical potentials given, as if from a reservoir, and the interface energy includes what that gained; had the two crystals been their only source, with pure elements left over, the same cells would give 2.77 J/m², or less if those elements reacted in turn"]}, "run_times": ["structure search with the learned potential PET-MAD, 4 runs (78 to 156 atoms): 481 to 840 s each on 16 vCPUs (AMD EPYC).", "r²SCAN relaxation in our DFT code, 3 runs (78 to 104 atoms): 161 to 363 s each on 16 vCPUs (Intel Xeon).", "r²SCAN single point in our DFT code (78 atoms): 278 s on 16 vCPUs (Intel Xeon).", "r²SCAN single point in our DFT code, 2 runs (78 to 104 atoms): 81 to 290 s each on 16 vCPUs (AMD EPYC, Intel Xeon)."]}